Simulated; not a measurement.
{"formula": "WSi2", "space_group": "P6_222", "property": "surface energy and band edges", "of": {"face": "(0 0 0 1)", "termination": "WSi2, with WSi2 at 2.20 Å beneath it as cut"}, "method": {"name": "r²SCAN on a slab, with HSE06 for the band edges that are marked so", "program": "dft", "known_error": "In our tests on ten faces, ionisation energies were on average 0.4 eV off in HSE06 and 0.8 in r²SCAN, and up to 1.1 and 1.7 too low (MgO), and seven faces' affinities 0.3 and 0.4 eV off on average, and up to 0.9 and 1.2; the surface energy is untested."}, "notes": ["The band edges given are the crystal's own.", "Broken Si–Si bonds may be left dangling, and a face that rebonds can have a far lower energy and other band edges.", "The surface stress is rough: in our test on one face of a metal, it went from 0.8 to 1.9 N/m with the mesh and the thickness.", "The cut breaks 22.0 W–Si (2.58 Å), 11.0 Si–Si (2.56 Å) and 11.0 W–W (3.18 Å) bonds per nm², for the two new faces together.", "The slab is bare and stoichiometric. A learned potential (PET-OMat) chose its cut and starting positions, from which r²SCAN relaxed it, with its middle held. A reconstruction may have been missed.", "The values leave out spin–orbit coupling.", "The remaining notes are on the crystal's structure and ground state.", "A real form can lie above another if it is made at high pressure or temperature. DFT can also misrank two forms, as r²SCAN puts rutile above anatase, and hcp Co above bcc.", "In an intermetallic compound, boride, carbide or silicide of a transition metal, the gap in r²SCAN can be too wide as well as too narrow."], "caution": "Some of these results are doubtful; see the notes after them.", "values": {"surface_energy_J_per_m2": 2.02, "ionisation_energy_eV": 3.87, "electron_affinity_eV": 3.75, "ionisation_energy_hse06_eV": 3.85, "electron_affinity_hse06_eV": 3.42, "work_function_eV": 4.16, "gap_at_face_eV": 0.0, "tensile_surface_stress_averaged_over_directions_N_per_m": 1.1, "outer_atoms_move_out_from_slab_middle_A": {"W": -0.21, "Si": 0.06}}, "measured": ["Measured on WSi2 (I4/mmm): work function 4.7 eV (300 K).", "Measured on WSi2 (I4/mmm): work function 4.62 eV."], "structure": {"cell": {"a": 4.58, "c": 6.609}, "sites": [["W", "3c", 0.5, 0, 0], ["Si", "6i", 0.1636, 0.3272, 0]], "relaxed_in": "r²SCAN", "starting_structure": "a calculated one from the Materials Project", "slab": {"atoms": 27, "thickness_A": 19.8, "surface_cell": {"a": 4.58, "b": 4.58, "gamma": 120.0}}}, "ground_state": {"method": "r²SCAN", "program": "dft", "energy_above_hull_meV_per_atom": 72, "magnetic_order": "none"}, "notes_on_the_results": {"notes": ["The face has states of its own at the Fermi level. Moments or a larger reconstruction could open a gap and lower the energy.", "In the slab's middle the Fermi level lies 0.3 eV under the crystal's gap. In a thick crystal, charge would pass between the face and the inside and bend the bands, so the ionisation energy and the affinity may be too low by about as much.", "HSE06 was run on a mesh that is coarse for a slab with no gap, so its band edges are less sure.", "The surface stress isn't converged with thickness: a thinner slab gives 1.3 N/m.", "The remaining notes are on the crystal's structure and ground state.", "The crystal lies 72 meV per atom above another structure of this formula, a measured one (COD 1532195) in space group I4/mmm."]}, "run_times": {"this_property": ["The learned potential PET-OMat, first guess at the structure, which DFT may not use (9 atoms): 9 s on 4 vCPUs (AMD EPYC).", "The learned potential PET-OMat, screening and relaxations of candidate slabs, 3 runs (at most 128 atoms): from 36 s (1 face) to 4.1 min (14 faces) on 16 vCPUs, summing to 5.6 min.", "r²SCAN relaxation in a fixed cell, 21 runs (cell with vacuum): from 7 s (18 atoms, 25 k-points, 5 steps) to 3.9 min (72 atoms, 20 k-points, 6 steps) on 16 vCPUs, summing to 27 min.", "r²SCAN single point, 28 runs: from 12 s (27 atoms, 20 k-points, cell with vacuum) to 4.8 min (108 atoms, 42 k-points, cell with vacuum) on 16 vCPUs, summing to 42 min.", "r²SCAN single point, 9 runs: from 11 s (18 atoms, 25 k-points, cell with vacuum) to 5.5 min (18 atoms, 840 k-points) on 4 vCPUs, summing to 9.3 min.", "HSE06 single point with band energies (9 atoms, 144 k-points, bands at 3 k-points): 25 s on 16 vCPUs (AMD EPYC).", "r²SCAN single point with band energies, 2 runs (9 atoms, bands at 1 k-point): 6 s (144 k-points) and 8 s (245 k-points) on 4 vCPUs (AMD EPYC).", "HSE06 single point, 7 runs (cell with vacuum): from 75 s (18 atoms, 25 k-points) to 2.0 h (72 atoms, 9 k-points) on 16 vCPUs, summing to 3.1 h.", "Together these used 70 vCPU-hours.", "These runs were for 7 cuts of its faces together."]}}